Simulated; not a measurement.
{"formula": "NiScTeO6", "space_group": "P4_2nm", "property": "relaxed structure and formation energy", "method": {"name": "r²SCAN+U (U = 2.4 eV on Ni)", "program": "dft", "known_error": "On oxides and halides with a U in our tests, it missed measured formation enthalpies by 0.03 eV per atom and volumes by 1% on average. Its competing phases and elements may have used any of our builds. Put on one zero, their energies agreed within 0.13 meV per atom in nine of ten, but about one magnetic run in fifty ended in another state."}, "notes": ["A learned potential took the relaxation's first steps, and DFT finished it. No distortion of lower symmetry was looked for, except any that an order of spins or orbitals brings, so the crystal may be unstable against one.", "The values with spin–orbit coupling rest on a further run, with no atom moved and the spins started along c. All the others leave it out.", "The hull is built from a list of measured and predicted phases of these elements, in the same method. Most of those were relaxed by a learned potential and then loosely by DFT, which in a few left the potential's cell as it was.", "The energies of the metals with a U, and of O₂, F₂ and Cl₂, each have a shift that is fitted to measured formation enthalpies.", "A label such as O1 counts that element's sites, in the structure's order.", "Our list of phases has no other structure of this formula, so none was compared.", "Its gap is called direct or indirect in the zone of the magnetic cell, which is twice as large as the crystal's primitive cell and folds its bands.", "In our tests on oxides, the gap in r²SCAN with a U missed measured ones by 0.5 eV on average, and was about as often too wide as too narrow.", "r²SCAN+U can choose the wrong magnetic order, or give one to a crystal that really has none."], "caution": "Some of these results are doubtful; see the notes after them.", "structure": {"cell": {"a": 4.691, "c": 9.043}, "sites": [["Ni", "2a", 0, 0, 0], ["Sc", "2a", 0, 0, 0.3303], ["Te", "2a", 0, 0, 0.6648], ["O", "4c", 0.1815, 0.1815, 0.8337], ["O", "4c", 0.1949, 0.1949, 0.5119], ["O", "4c", 0.2046, 0.2046, 0.1621]], "relaxed_in": "r²SCAN+U (U = 2.4 eV on Ni)", "before_relaxation": {"source": "a calculated one from the Alexandria database", "space_group": "P4_2nm", "cell": {"a": 4.753, "c": 9.351}, "sites": [["Ni", "2a", 0, 0, 0], ["Sc", "2a", 0, 0, 0.329], ["Te", "2a", 0, 0, 0.6654], ["O", "4c", 0.1874, 0.1874, 0.824], ["O", "4c", 0.1918, 0.1918, 0.5099], ["O", "4c", 0.209, 0.209, 0.1647]]}}, "values": {"formation_energy_eV_per_atom": -1.859, "energy_above_hull_meV_per_atom": 93, "band_gap_eV": 0.39, "gap_is_direct": false, "least_direct_gap_eV": 0.42, "density_g_per_cm3": 5.46, "volume_Å3_per_atom": 11.05, "magnetic_order": "antiferromagnetic", "kind_of_order_is_decided_in_this_method": true, "net_moment_μB_per_formula_unit": 0.0, "formation_energy_with_spin_orbit_eV_per_atom": -1.851, "band_gap_with_spin_orbit_eV": 0.39, "dimensions_of_bonding": 3, "is_polar": true, "nearest_neighbours_Å": {"Te–O": 1.89, "Ni–O": 1.93, "Sc–O": 2.04}, "neighbours": {"Ni": "6 O (2 at 1.93, 2 at 2.00 and 2 at 2.03 Å) [NiO₆ octahedron, angles 77 to 99°]", "Sc": "6 O (2 at 2.04, 2 at 2.09 and 2 at 2.11 Å) [ScO₆ octahedron, angles 76 to 100°]", "Te": "6 O (2 at 1.89, 2 at 1.94 and 2 at 1.96 Å) [TeO₆ octahedron, angles 76 to 99°]", "O1": "1 Ni at 1.93 Å, 1 Te at 1.94 Å and 1 Sc at 2.11 Å", "O2": "1 Te at 1.89 Å, 1 Ni at 2.03 Å and 1 Sc at 2.09 Å", "O3": "1 Te at 1.96 Å, 1 Ni at 2.00 Å and 1 Sc at 2.04 Å"}, "shortest_distances_of_other_pairs_Å": {"Ni–Sc": 2.99}, "lowest_mixture_of_other_formulas": [{"formula": "Sc2TeO6", "space_group": "P321", "share_of_atoms": 0.5, "formation_energy_eV_per_atom": -2.795, "structure_is_from": "the Materials Project"}, {"formula": "Ni3TeO6", "space_group": "R3", "share_of_atoms": 0.278, "formation_energy_eV_per_atom": -1.263, "structure_is_from": "the Materials Project"}, {"formula": "NiTeO4", "space_group": "P2_1/c", "share_of_atoms": 0.167, "formation_energy_eV_per_atom": -1.219, "structure_is_from": "the Materials Project"}, {"formula": "O2", "share_of_atoms": 0.056}], "energy_above_that_mixture_meV_per_atom": 93}, "notes_on_the_results": {"notes": ["Through its 6 O, Ni shares edges with 1 Sc and 1 Te, and corners with 4 Sc and 4 Te. Through its 6 O, Sc shares edges with 1 Ni and 1 Te, and corners with 4 Ni and 4 Te. Through its 6 O, Te shares edges with 1 Ni and 1 Sc, and corners with 4 Ni and 4 Sc.", "The formation energy is relative to Ni's fitted energy, hcp Sc (ferromagnetic in r²SCAN, unlike the real metal; the moments lower that metal by about 40 meV per Sc atom), trigonal Te and O₂'s fitted energy.", "The relaxed crystal is itself among the listed phases, one from Alexandria.", "In its magnetic order, a distortion strains the crystal by up to 0.9% and shifts atoms by up to 0.05 Å, which is averaged out in the structure that is given. Before that averaging, Ni has 6 O at 1.90 to 2.06 Å.", "Occupations of the d shells' natural orbitals, out of 1 for each spin, with U = 2.4 eV on Ni: Ni, majority 1.00 × 2, 0.99 × 2, 0.65 and minority 1.00 × 2, 0.99, 0.30, 0.20.", "The electrons with a U may settle in several states, and this is the lowest that a search found in this cell.", "Spin–orbit coupling changes the gap by at most a third, and on average narrows the direct gaps by under a third of the least one, so the bands are taken not to be inverted by it. Its band edges weren't searched for again with spin–orbit coupling, so its gap with that may be too wide."]}, "run_times": {"relaxation_and_ground_state": ["The learned potential PET-OMat, first guess at the structure, which DFT may not use (18 atoms): 10 s on 4 vCPUs (AMD EPYC).", "r²SCAN+U single point, 15 runs: from 14 s (18 atoms, 100 k-points, light settings) to 52 s (18 atoms, 192 k-points, spin-polarised) on 4 vCPUs (AMD EPYC), summing to 8.0 min.", "r²SCAN+U single point, 8 runs (spin-polarised): from 25 s (36 atoms, 75 k-points, light settings) to 53 s (36 atoms, 64 k-points, light settings) on 16 vCPUs (AMD EPYC), summing to 4.8 min.", "r²SCAN+U search for the lowest filling of the orbitals, 4 runs (spin-polarised, light settings): from 39 s (36 atoms, 12 k-points) to 2.0 min (18 atoms, 18 k-points) on 4 vCPUs (AMD EPYC), summing to 5.2 min.", "r²SCAN+U relaxation, 5 runs (spin-polarised): from 36 s (18 atoms, 192 k-points, 9 steps) to 94 s (36 atoms, 54 k-points, 12 steps) on 16 vCPUs (AMD EPYC), summing to 5.2 min.", "r²SCAN+U single point with band energies, 3 runs (36 atoms, spin-polarised): from 39 s (45 k-points, bands at 13 k-points) to 2.5 min (96 k-points, bands at 113 k-points) on 16 vCPUs (AMD EPYC), summing to 4.2 min.", "r²SCAN+U+SOC single point with band energies (36 atoms, 45 k-points, bands at 13 k-points): 8.8 min on 16 vCPUs (AMD EPYC).", "Together these used 7.0 vCPU-hours."]}}